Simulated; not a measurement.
{"formula": "LaPd4Cu2", "space_group": "I4/mmm", "property": "optical response and colour of a metal", "method": {"name": "r²SCAN", "program": "dft", "known_error": "In our tests on 21 metals, its reflectance near 633 nm missed the measured one by 4 percentage points in the median, but by 19 to 28 in copper, TiN and AuAl₂, and in an earlier test by 38 in VN."}, "notes": ["The spectrum is that of independent particles, without local fields or spin–orbit coupling. The free electrons' damping isn't calculated, but taken as 0.1 eV. The transitions between bands are smeared by 0.1 eV, and their lifetimes, which would smooth peaks and dips, are left out.", "A reflectance is a flat surface's at normal incidence, and the colour is that of its mirror reflection in daylight. They and ε are means over polarisations. The film is free-standing and has that mean ε, and the sunlight is AM1.5G. The sphere is far smaller than the wavelength, and a value for a range is a mean over photon energy.", "r²SCAN puts the filled d bands of Cu too high, so any transitions from them begin too low, in a true metal by some tenths of an eV. r²SCAN misplaces the f levels of La, so the transitions from or to them are unreliable.", "The lowest plasmon is taken as the first energy at which ε₁ rises through zero with an ε₂ under 2, or under 5 if that zero is sharp."], "values": {"unscreened_plasma_energy_of_free_electrons_eV": 3.9, "least_unscreened_plasma_energy_over_polarisations_eV": 3.72, "polarisation_of_plasmon_and_onset": "along c", "lowest_plasmon_eV": null, "interband_onset_eV": null, "reflectance_percent": {"450 nm": 48, "550 nm": 51, "633 nm": 53, "650 nm": 53}, "permittivity_at_633_nm": {"ε1": -0.34, "ε2": 19}, "interband_ε2": {"0.5 eV": 59, "0.75 eV": 41, "1 eV": 37, "1.25 eV": 30, "1.5 eV": 23, "2 eV": 19, "3 eV": 15, "5 eV": 7.0}, "plasmonic_quality_−ε1/ε2_at_633_nm": 0.02, "colour_CIELAB": {"L*": 77, "a*": 1, "b*": 3, "C*": 3}, "sunlight_absorbed_by_an_opaque_piece_percent": 43, "daylight_through_a_10_nm_film_percent": 26, "width_of_hyperbolic_range_eV": 0.0, "absorption_of_a_small_sphere_in_water_um2_per_um3": {"400 to 700 nm": 16, "700 to 1350 nm": 5.5}, "mean_interband_ε2_from_800_to_2500_nm": 36}, "structure": {"cell": {"a": 6.652, "c": 5.235}, "sites": [["La", "2a", 0, 0, 0], ["Pd", "8h", 0.2972, 0.2972, 0], ["Cu", "4d", 0, 0.5, 0.25]], "relaxed_in": "r²SCAN", "starting_structure": "a calculated one from the Alexandria database"}, "ground_state": {"method": "r²SCAN", "program": "dft", "energy_above_hull_meV_per_atom": 75, "magnetic_order": "none"}, "notes_on_the_results": {"notes": ["The free electrons' plasma energy is 3.90 eV (3.7 across c and 4.2 along c). The plasmon is given for light polarised along c, where the crystal conducts best. That polarisation's ε₁ first rises through zero at 0.70 eV, but with an ε₂ of 33 that is too damped to count as a plasmon. That polarisation has no plasmon up to 24 eV.", "For light polarised along c, the ε₂ of the transitions between bands is already over 1 at 0.3 eV, the lowest energy that is looked at, so no onset is given.", "At 633 nm, by axis, ε is 0.81 + 19i across c and −2.6 + 19i along c. Depending on the polarisation, it reflects 52% across c and 56% along c, a contrast of 4 points.", "The absorption of a small sphere of it in water has no strong, clear peak between 0.5 and 5 eV, but rises to 74 μm² per μm³ by 5 eV. The sphere's plasmon needs ε₁ near −3.5 and a small ε₂.", "From 1.83 eV to 2.39 eV, ε₁ is negative for one polarisation and positive for another, and that is the widest of several such stretches. But to count as hyperbolic it has to be larger in size than ε₂ in both, and no such range is 0.05 eV wide. Within that stretch it comes nearest at 2.24 eV, where ε is 1.4 + 17i across c and −2.9 + 14i along c.", "The remaining notes are on the crystal's structure and ground state.", "The crystal's relaxation began in space group Immm with 7 atoms in the primitive cell, and ended within 0.03 Å of the higher symmetry of space group I4/mmm."]}, "run_times": {"this_property": ["r²SCAN single point with independent-particle optics (7 atoms, 500 k-points, 250-point k-mesh for the optics, 130 bands, k·p interpolation between the k-points): 59 s on 4 vCPUs (AMD EPYC)."]}}